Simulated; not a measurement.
{"property": "XPS core-level shifts at a defect", "host": "Hf₀.₅Zr₀.₅O₂ in hafnia's polar orthorhombic form, with Hf and Zr in alternate (001) planes", "formula": "HfZrO4", "space_group": "Pc", "defect": "Pt on a site of Hf", "symbol": "Pt_Hf(0)", "charge": 0, "series": ["Core-level shifts of Pt in Hf₀.₅Zr₀.₅O₂ in hafnia's polar orthorhombic form, with Hf and Zr in alternate (001) planes", "Core-level shifts of the host's atoms around a guest on a site of Hf in Hf₀.₅Zr₀.₅O₂ in hafnia's polar orthorhombic form, with Hf and Zr in alternate (001) planes"], "method": "Every value is calculated by DFT, and not measured, in the plane-wave PAW program VASP 6.6.1. The cell has 144 sites, on a lattice from r²SCAN in our DFT code, with one mean-value k-point, a cutoff of 410 eV and the PAW files Hf_sv_GW, O, Pt and Zr_sv. The start is the lowest state of this charge in an earlier search of many sites, shapes and spins, in r²SCAN and HSE06. Its relaxation is in the meta-GGA r²SCAN, as a closed shell. That state's bonds, charges and core levels are used to choose at most three atoms, within 5.5 Å of the defect. On that structure, r²SCAN, the screened hybrid HSE06 and the GGA PBEsol give each one's binding energy as the difference of two total energies (ΔSCF), without and with a whole core hole. Its electron leaves the cell, the valence electrons relax, and the atoms and the other core electrons are held. The hole has no spin, and there is no spin–orbit coupling. Such an energy holds a constant of the PAW file, so only its shift is given, from a reference in the same supercell. Our own code aligns each cell with the perfect one by its far atoms' core levels, and takes out the potential of a charged defect's images, as Kumagai and Oba's point charges (Phys. Rev. B 89, 195205) in the crystal's calculated static permittivity. Bader charges are from critic2, with the smooth valence density summed in the whole density's basins, so they can differ from all-electron ones. The warm-ups start from neutral atoms' density, which in a charged cell draws a harmless warning from VASP's mixer (BRMIX).", "definitions": "A positive shift is to a higher binding energy. It's that between two peaks of one sample, with one Fermi level, in the limit of few defects. A defect that moves the Fermi level also moves all the peaks together, which isn't counted. A charged defect's own potential is counted, with no screening by free carriers or by a nearby defect of the other sign. The initial-state part is from the Kohn–Sham core level in the ground state, and the screening part is the rest, which is negative where the electrons screen the hole better than at the reference. The final state is the one that an SCF with a closed shell reached, and there are no satellites, widths or intensities. Few atoms lie beside a dilute defect, so a shift doesn't show that its peak could be seen. A small v is a vacancy.", "lab_check": "This method missed its lab check, whose mark was a mean miss of 25%. On 36 shifts of a host's atom with one or two known bonds changed, r²SCAN's mean miss was 0.63 eV, or 56% of the measured shifts' mean size (59% in HSE06 and 52% in PBEsol). Of the 34 that were measured at 0.3 eV or more, it gave 33 the right sign and 1 almost no shift, but it gave the smaller shift of Si–H in silicon the wrong sign. All are lines of O, C, Si, Ge or As, so no metal's line was checked, and none was measured at a lone defect in a bulk crystal. They are of the same bond at a surface, at an interface or in a film, where its strain, screening and charge differ. Our shift was too large in 13 of the 14 where our defect was charged (mostly O–H), and too small in 15 of the 22 where it was neutral. On 6 shifts between two forms of a guest, mostly in heavily doped or implanted samples, r²SCAN's mean miss was 2.55 eV (89%), with every sign right. Most of that miss is from two shifts in SiO₂ between forms of opposite charge, which it made about 2.5 times too large.", "known_error": "In our tests in r²SCAN, a cell about twice as large moved 35 shifts at 16 charged defects by a mean 0.02 eV (1.5% of their mean size) and at most 0.08, and 12 shifts at 6 neutral ones by a mean 0.04 eV (6%) and at most 0.15, at a deep defect in silicon. A cutoff of 600 eV with harder PAW files for the light elements moved 20 shifts by a mean 0.01 eV (0.7%). Like atoms' core levels in the perfect cells differ by up to 0.04 eV, and mostly by under 0.01, so a shift of under 0.1 eV means little. Searching 47 defects again, with three times the random moves, found a state that was over 0.1 eV lower at 5 of their 154 stable charges (3%), all in oxides.", "lines": [{"line": "Pt 4f", "atom": "Pt1", "which": "the defect's own Pt", "neighbours_in_r²SCAN": "6 O at 2.00 to 2.11 Å", "Bader_charge_in_r²SCAN_e": 1.52, "against": "the line of Pt_Hf(-2) in the same crystal", "shift_eV": {"r²SCAN": 2.38, "HSE06": 2.73, "PBEsol": 2.15}, "agreement_between_methods": "The three methods agree on the sign. They span 0.58 eV, or 24% of their mean size.", "parts_in_r²SCAN_eV": {"initial_state": 2.65, "screening": -0.27}, "alignment_and_images_included_in_r²SCAN_eV": 0.27, "reference_sites_in_r²SCAN": [{"neighbours": "4 O at 1.98 to 2.05 Å and 1 Zr at 2.86 Å", "Bader_charge_e": 0.84}]}, {"line": "O 1s", "atom": "O2", "which": "the O whose bonds the defect changes most, or one of several such, which is on or near a site of its own, 2.0 Å from the nearest part of the defect", "neighbours_in_r²SCAN": "1 Pt at 2.00 Å and 2 Zr at 2.04 to 2.21 Å", "Bader_charge_in_r²SCAN_e": -1.12, "against": "the line of O on the same kind of site in the perfect crystal", "shift_eV": {"r²SCAN": 0.46, "HSE06": 0.5, "PBEsol": 0.48}, "shift_from_the_mean_line_of_all_its_sites_eV": {"r²SCAN": 0.24, "HSE06": 0.26, "PBEsol": 0.26}, "agreement_between_methods": "The three methods agree on the sign. They span 0.04 eV, or 8% of their mean size.", "parts_in_r²SCAN_eV": {"initial_state": 0.81, "screening": -0.35}, "alignment_and_images_included_in_r²SCAN_eV": -0.02, "reference_sites_in_r²SCAN": [{"share": 0.25, "neighbours": "2 Hf at 2.12 to 2.24 Å and 2 Zr at 2.15 to 2.26 Å", "Bader_charge_e": -1.34, "shift_from_the_mean_eV": 0.21}, {"share": 0.25, "neighbours": "2 Hf at 2.13 to 2.25 Å and 2 Zr at 2.13 to 2.26 Å", "Bader_charge_e": -1.34, "shift_from_the_mean_eV": 0.23}, {"share": 0.25, "neighbours": "2 Hf at 2.04 to 2.13 Å and 1 Zr at 2.17 Å", "Bader_charge_e": -1.32, "shift_from_the_mean_eV": -0.22}, {"is_this_atom's": true, "share": 0.25, "neighbours": "2 Zr at 2.04 to 2.16 Å and 1 Hf at 2.13 Å", "Bader_charge_e": -1.32, "shift_from_the_mean_eV": -0.22}]}, {"line": "O 1s", "atom": "O8", "which": "of the O at and around the defect, the one with the largest negative initial-state shift, which is on or near a site of its own, 2.9 Å from the nearest part of the defect", "neighbours_in_r²SCAN": "1 Hf at 2.01 Å and 2 Zr at 2.02 to 2.13 Å", "Bader_charge_in_r²SCAN_e": -1.26, "against": "the line of O on the same kind of site in the perfect crystal", "shift_eV": {"r²SCAN": -0.59, "HSE06": -0.63, "PBEsol": -0.57}, "shift_from_the_mean_line_of_all_its_sites_eV": {"r²SCAN": -0.37, "HSE06": -0.39, "PBEsol": -0.34}, "agreement_between_methods": "The three methods agree on the sign. They span 0.06 eV, or 10% of their mean size.", "parts_in_r²SCAN_eV": {"initial_state": -0.59, "screening": 0.0}, "alignment_and_images_included_in_r²SCAN_eV": -0.02, "reference_sites_in_r²SCAN": [{"share": 0.25, "neighbours": "2 Hf at 2.12 to 2.24 Å and 2 Zr at 2.15 to 2.26 Å", "Bader_charge_e": -1.34, "shift_from_the_mean_eV": 0.21}, {"is_this_atom's": true, "share": 0.25, "neighbours": "2 Hf at 2.13 to 2.25 Å and 2 Zr at 2.13 to 2.26 Å", "Bader_charge_e": -1.34, "shift_from_the_mean_eV": 0.23}, {"share": 0.25, "neighbours": "2 Hf at 2.04 to 2.13 Å and 1 Zr at 2.17 Å", "Bader_charge_e": -1.32, "shift_from_the_mean_eV": -0.22}, {"share": 0.25, "neighbours": "2 Zr at 2.04 to 2.16 Å and 1 Hf at 2.13 Å", "Bader_charge_e": -1.32, "shift_from_the_mean_eV": -0.22}]}], "structure_in_r²SCAN": {"shape": "One Pt lies 0.35 Å from a 7-fold site of Hf, with 6 O at 2.00 to 2.11 Å.", "largest_force_eV_per_Å": 0.03, "triplet_above_the_closed_shell_at_this_structure_and_k_point_eV": 2.08, "nearest_and_most_shifted_atoms": {"columns": "atom, x, y and z (Å from the defect's middle), Bader charge (e), and initial-state shift (eV; Hf 4f, O 1s, Pt 4f and Zr 3d) from its own site in the perfect crystal, or for one of the defect's own atoms from its reference", "rows": ["Pt1 0.000 0.000 0.000 +1.52 +2.65", "O2 0.207 0.920 1.765 -1.12 +0.81", "O3 1.527 0.954 -0.892 -1.14 +0.72", "O4 1.036 -1.391 1.035 -1.16 +0.91", "O5 -1.079 1.525 -0.897 -1.16 +0.40", "O6 -1.543 -1.030 0.933 -1.18 +0.42", "O7 0.685 -1.333 -1.489 -1.20 +0.33", "O8 -2.047 -1.259 -1.639 -1.26 -0.59", "Zr9 2.107 -0.037 2.367 +2.67 +0.09", "O10 -2.380 1.670 1.620 -1.31 +0.03", "Zr11 -0.586 -2.416 2.295 +2.67 +0.00", "Hf12 2.401 -2.435 -0.243 +2.65 +0.10", "Zr13 2.027 -0.070 -2.770 +2.67 +0.02", "Hf14 2.396 2.688 -0.220 +2.65 +0.01", "Zr15 -0.615 2.688 2.353 +2.67 -0.05", "O16 2.870 1.653 1.578 -1.32 +0.05", "Hf17 -2.912 -2.421 -0.244 +2.65 -0.28"]}, "references": {"Pt_Hf(-2)": "One Pt lies 0.87 Å from a 7-fold site of Hf, with 4 O at 1.98 to 2.05 Å and 1 Zr at 2.86 Å."}, "primitive_cell_Å": ["0.0000 5.0511 0.0000", "-0.0077 0.0000 5.0781", "5.2654 0.0000 -0.0080"], "supercell_matrix": [[-2, 1, -1], [1, -2, -1], [-1, -2, 1]], "nearest_image_Å": 12.5}, "run_times": ["r²SCAN relaxation in VASP, with core levels and a triplet's single point, 2 runs (144 atoms): 778 to 1,552 s each on 16 vCPUs (AMD EPYC).", "r²SCAN relaxation of the perfect cell in VASP, with core levels (144 atoms): 748 s on 16 vCPUs (AMD EPYC).", "r²SCAN single point in VASP, and its Bader charges in critic2, 3 runs (144 atoms): 202 to 317 s each on 16 vCPUs (AMD EPYC).", "r²SCAN single points without a core hole and with each, in VASP, from a semilocal warm-up, 3 runs (144 atoms): 464 to 1,071 s each on 16 vCPUs (AMD EPYC, Intel Xeon).", "HSE06 single point without a core hole, in VASP, from a semilocal warm-up, 3 runs (144 atoms): 1,276 to 1,967 s each on 16 vCPUs (AMD EPYC).", "HSE06 single point with a core hole, in VASP, from a semilocal warm-up, 8 runs (144 atoms): 953 to 1,629 s each on 16 vCPUs (AMD EPYC, Intel Xeon).", "PBEsol single points without a core hole and with each, in VASP, from a semilocal warm-up, 3 runs (144 atoms): 278 to 792 s each on 16 vCPUs (AMD EPYC).", "PBEsol single point without a core hole, in VASP, from a semilocal warm-up (144 atoms): 122 s on 16 vCPUs (AMD EPYC)."]}